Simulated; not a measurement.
{"formula": "Ca2NiRhSi2", "space_group": "P-4m2", "property": "plasma frequency and Fermi velocity", "method": {"name": "r²SCAN", "program": "The DFT code and BoltzTraP2 26.3.1", "known_error": "In our tests on 28 metals, its plasma frequencies missed the measured ones by 13% in the median and were mostly too high, most of all in the magnets Fe and FeSn, at 1.7 and 2.6 times the measured."}, "notes": ["BoltzTraP2 interpolated the bands from 180 irreducible k-points. The sums over the Fermi surface are at 300 K, without spin–orbit coupling. The plasma frequency is Drude's, unscreened. All electrons are taken to have one mean free path λ, which isn't calculated. Correlations that make electrons heavier are left out.", "These are the figures of the magnetic order that is given, and can change much with that order."], "caution": "The crystal's structure or ground state is in some doubt; see the notes after the results.", "structure": {"cell": {"a": 4.08, "c": 6.843}, "sites": [["Ca", "2g", 0, 0.5, 0.3287], ["Ni", "1a", 0, 0, 0], ["Rh", "1b", 0.5, 0.5, 0], ["Si", "2g", 0, 0.5, 0.8186]], "relaxed_in": "r²SCAN", "starting_structure": "a calculated one from the Open Quantum Materials Database"}, "values": {"plasma_frequency_eV": 3.82, "rms_fermi_velocity_1e5_m_per_s": 4.29, "resistivity_times_mean_free_path_1e-16_ohm_m2": 15.4, "lowest_plasma_frequency_eV": 3.09, "highest_plasma_frequency_eV": 4.13, "resistivity_times_mean_free_path_along_best_axis_1e-16_ohm_m2": 12.9, "resistivity_times_mean_free_path_along_worst_axis_1e-16_ohm_m2": 25.1, "spin_polarisation_of_current_percent": 12}, "ground_state": {"method": "r²SCAN", "program": "dft", "energy_above_hull_meV_per_atom": 55, "magnetic_order": "ferromagnetic", "kind_of_order_is_decided_in_this_method": false}, "notes_on_the_results": {"notes": ["The plasma frequency is 4.13 eV in the ab plane and 3.09 along c, with a root mean square of 3.82.", "The resistivity times λ is 12.9 × 10⁻¹⁶ Ω m² in the ab plane and 25.1 along c, with a harmonic mean of 15.4.", "The mean plasma frequency is 2.86 eV for the majority spin and 2.53 eV for the minority spin, which add in squares. In these sums the two spins have 0.31 and 0.27 states per eV and atom, with root-mean-square velocities of 4.39 and 4.16 × 10⁵ m/s. With one relaxation time, the current's spin polarisation is 12%, in favour of the majority spin.", "The remaining notes are on the crystal's structure and ground state.", "The magnetic order is undecided, since the lowest states are too close to rank with confidence. DFT often gives a metal weak moments that the real one lacks, so this one's may not be real."]}, "run_times": {"this_property": ["r²SCAN single point with band energies (6 atoms, 784 k-points, bands at 75 k-points, spin-polarised): 43 s on 4 vCPUs (AMD EPYC).", "r²SCAN single point with band energies, 2 runs (6 atoms, 784 k-points, spin-polarised): 15 s (bands at 180 k-points) and 19 s (bands at 320 k-points) on 16 vCPUs (AMD EPYC).", "BoltzTraP2, band interpolation and Boltzmann transport, 2 runs (6 atoms, 8 bands): 5 s (75 irreducible k-points) and 7 s (180 irreducible k-points) on 4 vCPUs (AMD EPYC).", "Together these used 13 vCPU-minutes."]}}